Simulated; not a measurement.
{"series": "Permittivity and gap: rutile TiO₂ with n times 1 Zn for Ti and 2 F for O, in the lowest arrangement found, stress-free", "what_changes": "the share", "about": "These values are gathered from the members' own records, and the series may have further members that aren't given here. A pair of members is compared in the methods that have both. The methods disagree on it if two put it in opposite orders, each by more than any stated margin, and it's otherwise too close to tell if one is within that margin. Signs are counted likewise. A percentage is null where the mean size is within the margin. Agreement between methods doesn't show that they're right.", "quantities": [{"quantity": "1000 over the mean static permittivity", "methods_and_checks": [{"for": ["n = 0"], "about": "DFT in VASP at 0 K, in small ordered cells, from structures that the learned potential PET-MAD proposed. Each functional has its own relaxations. A ferroelectric cell's permittivity is that of one frozen domain. So a dopant or strain that makes it more polar can lower it here, and yet raise it at room temperature, by bringing the Curie point nearer. No such permittivity has a check against measurements. Of the checks against measurements that bear on such cells, r²SCAN+rVV10 passed 1 and missed 2, as the members' records say. Undoped rutile TiO₂ is much too soft here. Its permittivity in r²SCAN+rVV10 is about 270 along a and 440 along c, against a measured 90 and 167 at room temperature, and 115 and 251 at 4 K (Samara and Peercy). So it probably turns polar too readily with strain or dopants. In PBEsol even the stress-free crystal distorts, by its vibration at (½, ½, ¼), which the real one doesn't."}, {"for": ["n = 1 in 16 formula units, Ti₁₅ZnO₃₀F₂", "n = 1 in 8 formula units, Ti₇ZnO₁₄F₂"], "about": "DFT in VASP at 0 K, in small ordered cells, from structures that the learned potential PET-MAD proposed. Each functional has its own relaxations. A ferroelectric cell's permittivity is that of one frozen domain. So a dopant or strain that makes it more polar can lower it here, and yet raise it at room temperature, by bringing the Curie point nearer. No such permittivity has a check against measurements. Of the checks against measurements that bear on such cells, r²SCAN+rVV10 passed 1 and missed 3, as the members' records say. It missed the check of changes with doping and alloying. A doped cell is one arrangement in one shape of cell, either of which can decide the sign of a change. Undoped rutile TiO₂ is much too soft here. Its permittivity in r²SCAN+rVV10 is about 270 along a and 440 along c, against a measured 90 and 167 at room temperature, and 115 and 251 at 4 K (Samara and Peercy). So it probably turns polar too readily with strain or dopants. In PBEsol even the stress-free crystal distorts, by its vibration at (½, ½, ¼), which the real one doesn't."}], "members": [{"member": "n = 0", "note": "Its own record lists a doubt.", "PBEsol": 2.1, "LDA": 4.1}, {"member": "n = 1 in 16 formula units, Ti₁₅ZnO₃₀F₂", "note": "By formal charges, its ions' shifts give a polarisation in µC/cm² of 0 in r²SCAN+rVV10, 4.9 in PBEsol and 0 in the LDA. Its own record lists a doubt.", "PBEsol": 2.9, "LDA": 4.7}, {"member": "n = 1 in 8 formula units, Ti₇ZnO₁₄F₂", "PBEsol": 6.2, "LDA": 11.3}], "agreement": {"margin": 0.3, "all methods": {"on_each_member's_sign": {"agree": 3, "disagree": 0}, "on_each_pair's_order": {"agree": 2, "disagree": 1}}}}, {"quantity": "the permittivity between fields of ±1 MV/cm along the most polarisable axis", "methods_and_checks": [{"for": ["n = 0"], "about": "DFT in VASP at 0 K, in small ordered cells, from structures that the learned potential PET-MAD proposed. Each functional has its own relaxations. Of the checks against measurements that bear on such cells, r²SCAN+rVV10 passed none and missed 1, as the members' records say."}, {"for": ["n = 1 in 16 formula units, Ti₁₅ZnO₃₀F₂", "n = 1 in 8 formula units, Ti₇ZnO₁₄F₂"], "about": "DFT in VASP at 0 K, in small ordered cells, from structures that the learned potential PET-MAD proposed. Each functional has its own relaxations. Of the checks against measurements that bear on such cells, r²SCAN+rVV10 passed none and missed 1, as the members' records say. A doped cell is one arrangement in one shape of cell, either of which can decide the sign of a change."}], "members": [{"member": "n = 0", "note": "Its own record lists a doubt.", "PBEsol": 415.0, "LDA": 272.0}, {"member": "n = 1 in 16 formula units, Ti₁₅ZnO₃₀F₂", "note": "The field switches it in PBEsol. Its own record lists a doubt.", "PBEsol": 296.0, "LDA": 205.0}, {"member": "n = 1 in 8 formula units, Ti₇ZnO₁₄F₂", "PBEsol": 116.0, "LDA": 82.3}], "agreement": {"margin": 8.2, "all methods": {"on_each_member's_sign": {"agree": 3, "disagree": 0}, "on_each_pair's_order": {"agree": 3, "disagree": 0}}}}, {"quantity": "the gap, in eV", "methods_and_checks": [{"for": ["n = 0"], "about": "DFT in VASP at 0 K, in small ordered cells, from structures that the learned potential PET-MAD proposed. Each functional has its own relaxations, but for the hybrids and any G₀W₀, which are on the r²SCAN+rVV10 structures. Of the checks against measurements that bear on such cells, HSE06 passed 1 and missed none, as the members' records say."}, {"for": ["n = 1 in 16 formula units, Ti₁₅ZnO₃₀F₂", "n = 1 in 8 formula units, Ti₇ZnO₁₄F₂"], "about": "DFT in VASP at 0 K, in small ordered cells, from structures that the learned potential PET-MAD proposed. Each functional has its own relaxations, but for the hybrids and any G₀W₀, which are on the r²SCAN+rVV10 structures. Of the checks against measurements that bear on such cells, HSE06 passed 1 and missed none, as the members' records say. A doped cell is one arrangement in one shape of cell, either of which can decide the sign of a change."}], "members": [{"member": "n = 0", "note": "Its own record lists a doubt.", "PBEsol": 1.87, "LDA": 1.84, "HSE06": 3.4, "dielectric-dependent hybrid": 3.0, "G₀W₀": 3.56}, {"member": "n = 1 in 16 formula units, Ti₁₅ZnO₃₀F₂", "note": "Its own record lists a doubt.", "PBEsol": 2.04, "LDA": 1.97, "HSE06": 3.54, "dielectric-dependent hybrid": 3.24}, {"member": "n = 1 in 8 formula units, Ti₇ZnO₁₄F₂", "PBEsol": 2.16, "LDA": 2.14, "HSE06": 3.75, "dielectric-dependent hybrid": 3.56}], "agreement": {"margin": 0.02, "all methods": {"on_each_member's_sign": {"agree": 3, "disagree": 0}, "on_each_pair's_order": {"agree": 3, "disagree": 0}}}}]}